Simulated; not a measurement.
{"formula": "C19H16N4O", "space_group": "Cc", "property": "relaxed structure and formation energy", "method": {"name": "r²SCAN+rVV10", "program": "dft", "known_error": "On molecular and organic crystals with hydrogen in our tests, none with a Hubbard U, it put 14 formation energies 0.1 eV per atom below their measured enthalpies, and made volumes 5% too small, on average. Its competing phases and elements may have used any of our builds. Put on one zero, their energies agreed within 0.13 meV per atom in nine of ten, but about one magnetic run in fifty ended in another state."}, "notes": ["The hull is built from a list of measured and predicted phases of these elements, in the same method. Most of those were relaxed by a learned potential and then loosely by DFT, which in a few left the potential's cell as it was.", "The formation energy leaves out zero-point energy, which matters with so much hydrogen, and in our tests those of compounds rich in N–H bonds lay 0.06 to 0.19 eV per atom below their measured enthalpies.", "The cohesive energy is relative to free atoms, and not to free molecules.", "An organic compound can lie far above the hull and still keep, since its bonds change only over high barriers.", "The groups are judged by their atoms' distances, and leave out bonds to metals.", "A label such as C1 counts that element's sites, in the structure's order.", "The formation energy is relative to graphite, H₂ molecules, O₂ molecules and N₂ molecules.", "Our list of phases has no other structure of this formula, so none was compared.", "In a crystal of molecules, the gap in r²SCAN+rVV10 was typically 35 to 45% narrower than by G₀W₀ in our tests."], "values": {"formation_energy_eV_per_atom": -0.047, "energy_above_hull_meV_per_atom": 196, "cohesive_energy_eV_per_atom": 5.19, "band_gap_eV": 2.93, "gap_is_direct": true, "least_direct_gap_eV": 2.93, "density_g_per_cm3": 1.35, "volume_Å3_per_atom": 9.76, "magnetic_order": "none", "covalent_groups_of_non_metals_per_formula_unit": {"C19H16N4O": 1}, "dimensions_of_bonding": 0, "is_polar": true, "nearest_neighbours_Å": {"H–N": 1.01, "C–H": 1.08, "C–O": 1.25, "C–N": 1.3, "C–C": 1.37}, "neighbours": {"C1, C4 and C9": "1 H at 1.08 to 1.10 Å, 1 N at 1.30 to 1.37 Å and 1 C at 1.37 to 1.42 Å (N–C–C 110 to 123°)", "C2, C5, C6 and C19": "3 C at 1.37 to 1.50 Å", "C3, C7, C10, C11, C12, C14, C15 and C18": "1 H at 1.08 to 1.09 Å and 2 C at 1.39 to 1.41 Å (C–C–C 117 to 121°)", "C8 and C17": "1 N at 1.37 to 1.38 Å and 2 C at 1.39 to 1.42 Å", "C13": "1 O at 1.25 Å, 1 N at 1.34 Å (O–C–N 123°) and 1 C at 1.51 Å", "C16": "2 H at 1.10 Å (107° apart) and 2 C at 1.50 and 1.51 Å (C–C–C 111°)", "H1, H2, H3, H5, H6, H8, H9, H10, H11, H12, H13, H15 and H16": "1 C at 1.08 to 1.10 Å", "H4": "1 N at 1.01 Å", "H7": "1 N at 1.03 Å, facing 1 O at 1.79 Å (N–H···O 160°)", "H14": "1 N at 1.03 Å, facing 1 O at 1.75 Å (N–H···O 175°)", "O": "1 C at 1.25 Å", "N1 and N4": "1 H at 1.01 to 1.03 Å and 2 C at 1.35 to 1.38 Å (C–N–C 109°)", "N2": "1 C at 1.30 Å and 1 N at 1.37 Å (C–N–N 113°)", "N3": "1 H at 1.03 Å, 1 C at 1.34 Å and 1 N at 1.37 Å (C–N–N 121°)"}, "lowest_mixture_of_other_formulas": [{"formula": "C", "share_of_atoms": 0.463}, {"formula": "NH3", "space_group": "P2_13", "share_of_atoms": 0.3, "formation_energy_eV_per_atom": -0.365, "structure_is_from": "the Materials Project"}, {"formula": "NH3·H2O", "space_group": "Pbca", "share_of_atoms": 0.175, "formation_energy_eV_per_atom": -0.675}, {"formula": "CH4", "space_group": "I-43m", "share_of_atoms": 0.062, "formation_energy_eV_per_atom": -0.258, "structure_is_from": "the Materials Project"}], "energy_above_that_mixture_meV_per_atom": 196}, "structure": {"cell": {"a": 13.809, "b": 14.452, "c": 7.975, "beta": 101.12}, "sites": [["C", "4a", 0, 0.0185, 0], ["C", "4a", 0.0061, 0.3452, 0.0685], ["C", "4a", 0.0144, 0.4095, 0.9413], ["C", "4a", 0.0147, 0.2523, 0.2993], ["C", "4a", 0.0607, 0.1061, 0.6534], ["C", "4a", 0.0598, 0.328, 0.2392], ["C", "4a", 0.0811, 0.1886, 0.7456], ["C", "4a", 0.1397, 0.0454, 0.6394], ["C", "4a", 0.1375, 0.3779, 0.344], ["C", "4a", 0.1783, 0.2088, 0.8192], ["C", "4a", 0.2373, 0.0661, 0.7111], ["C", "4a", 0.2555, 0.1484, 0.8013], ["C", "4a", 0.3029, 0.4386, 0.885], ["C", "4a", 0.3592, 0.223, 0.3867], ["C", "4a", 0.3688, 0.1579, 0.2629], ["C", "4a", 0.3696, 0.3978, 0.0399], ["C", "4a", 0.4292, 0.2213, 0.5375], ["C", "4a", 0.4461, 0.0932, 0.2889], ["C", "4a", 0.4722, 0.4361, 0.0621], ["H", "4a", 0.0226, 0.2364, 0.7592], ["H", "4a", 0.0341, 0.218, 0.4214], ["H", "4a", 0.0732, 0.46, 0.9618], ["H", "4a", 0.1379, 0.0825, 0.0064], ["H", "4a", 0.1565, 0.3561, 0.4782], ["H", "4a", 0.1944, 0.2727, 0.8905], ["H", "4a", 0.2542, 0.468, 0.5429], ["H", "4a", 0.2969, 0.0198, 0.6979], ["H", "4a", 0.2993, 0.2728, 0.3665], ["H", "4a", 0.3155, 0.1573, 0.1438], ["H", "4a", 0.3311, 0.1662, 0.8574], ["H", "4a", 0.3375, 0.4093, 0.1535], ["H", "4a", 0.3711, 0.3227, 0.0211], ["H", "4a", 0.3896, 0.3286, 0.6985], ["H", "4a", 0.4527, 0.0443, 0.1884], ["H", "4a", 0.4559, 0.4293, 0.4243], ["O", "4a", 0.3019, 0.4089, 0.738], ["N", "4a", 0.1, 0.03, 0.0474], ["N", "4a", 0.182, 0.4476, 0.2899], ["N", "4a", 0.2478, 0.4903, 0.418], ["N", "4a", 0.438, 0.2773, 0.6795]], "relaxed_in": "r²SCAN+rVV10", "before_relaxation": {"source": "a measured one from the Crystallography Open Database", "space_group": "Cc", "cell": {"a": 14.035, "b": 14.452, "c": 8.137, "beta": 102.19}, "sites": [["C", "4a", 0, 0.0119, 0], ["C", "4a", 0.0034, 0.3474, 0.0808], ["C", "4a", 0.0104, 0.4133, 0.9573], ["C", "4a", 0.0147, 0.2524, 0.3058], ["C", "4a", 0.0581, 0.1108, 0.6616], ["C", "4a", 0.0583, 0.3287, 0.2484], ["C", "4a", 0.076, 0.1916, 0.7589], ["C", "4a", 0.1374, 0.0539, 0.6437], ["C", "4a", 0.1365, 0.3788, 0.3535], ["C", "4a", 0.1719, 0.2131, 0.8349], ["C", "4a", 0.234, 0.0764, 0.7173], ["C", "4a", 0.2497, 0.1563, 0.8126], ["C", "4a", 0.3017, 0.4387, 0.8937], ["C", "4a", 0.3569, 0.2197, 0.3984], ["C", "4a", 0.3653, 0.1532, 0.2792], ["C", "4a", 0.3685, 0.3967, 0.0474], ["C", "4a", 0.4274, 0.219, 0.5479], ["C", "4a", 0.4417, 0.0883, 0.3075], ["C", "4a", 0.4708, 0.4322, 0.0675], ["H", "4a", 0.022, 0.2343, 0.77], ["H", "4a", 0.0343, 0.2195, 0.415], ["H", "4a", 0.0646, 0.4593, 0.977], ["H", "4a", 0.1339, 0.0636, 0.007], ["H", "4a", 0.1557, 0.3595, 0.474], ["H", "4a", 0.1839, 0.269, 0.908], ["H", "4a", 0.254, 0.4733, 0.5321], ["H", "4a", 0.2859, 0.0337, 0.699], ["H", "4a", 0.3082, 0.2701, 0.389], ["H", "4a", 0.3162, 0.152, 0.17], ["H", "4a", 0.3171, 0.1719, 0.873], ["H", "4a", 0.339, 0.4053, 0.148], ["H", "4a", 0.371, 0.3287, 0.031], ["H", "4a", 0.3949, 0.3188, 0.698], ["H", "4a", 0.4499, 0.0461, 0.215], ["H", "4a", 0.4599, 0.439, 0.44], ["O", "4a", 0.3009, 0.411, 0.749], ["N", "4a", 0.0999, 0.0209, 0.0463], ["N", "4a", 0.1799, 0.4479, 0.2992], ["N", "4a", 0.247, 0.4908, 0.4282], ["N", "4a", 0.4374, 0.2766, 0.6861]]}}, "measured": ["Measured at 173 K: a = 14.035 Å, b = 14.452 Å, c = 8.137 Å and β = 102.19° (Ali et al., Acta Crystallographica E, 2007; COD 2214688). The relaxed volume is 3.2% smaller. In the measured cell, the relaxed fractional coordinates put every atom but H within 0.17 Å of its measured place, and every H within 0.29 Å. A measured place of H is often rough, above all where it was found with X-rays, which hardly see H and put it too near the atom that it is bonded to."], "notes_on_the_results": {"notes": ["DFT reaches this structure both by itself and after a learned potential has taken the relaxation's first steps. No distortion of lower symmetry was looked for, except any that an order of spins or orbitals brings, so the crystal may be unstable against one.", "The strongest bonds, judged by their lengths, form separate C₁₉H₁₆ON₄ groups, and the shortest contact between those is H–O at 1.75 Å. Between atoms other than H it is O–N at 2.78 Å.", "No moments survive from a start with parallel spins.", "The band gap is direct, at the zone-boundary point k = (0, 1, 0). Here k is in the reciprocal axes of the conventional cell."]}, "run_times": {"relaxation_and_ground_state": ["The learned potential PET-MAD, first guess at the structure, which DFT may not use (80 atoms): 58 s on 4 vCPUs (AMD EPYC).", "r²SCAN+rVV10 single point, 2 runs (80 atoms, 12 k-points, spin-polarised): 23 to 34 s each on 16 vCPUs (Intel Xeon).", "r²SCAN+rVV10 relaxation, 4 runs (80 atoms): from 52 s (8 k-points, 14 steps) to 82 s (60 k-points, 2 steps) on 16 vCPUs (Intel Xeon), summing to 4.5 min.", "r²SCAN+rVV10 single point with band energies, 2 runs (80 atoms, 12 k-points): 48 s (bands at 36 k-points) and 88 s (bands at 60 k-points) on 16 vCPUs.", "Together these used 2.1 vCPU-hours."]}}